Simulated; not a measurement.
{"material": "amorphous SiO₂/largely crystalline HfO₂ with an oxide layer of 75% Nb and 25% Li", "family": "dipole layers between amorphous silica and largely crystalline hafnia", "design": {"dopant": "Li", "codopant": "Nb", "share": 75}, "added_cations_1e14_per_cm2": {"Li": 1.81, "Nb": 5.44}, "method": "Learned potentials made this structure. NEP89 quenched the two films, and PET-MAD relaxed them, and then, with every mass set to 25 u, melted the middle of the stack at 5000 K, held it at 3200 K for 4.5 ps, cooled it to 1400 K in 9 ps and then to 100 K, and relaxed it. r²SCAN at 500 eV (PAW, Γ point, dipole correction) then relaxed it for up to 12 steps, towards 0.12 eV/Å. Atoms tagged 0 stayed where the potentials put them, and those tagged 2 moved as one body. The undoped stacks' and crystalline oxides' values were calculated beforehand in the DFT code, with the same PAW files. A threshold shift is the vacuum step of a blank, which is the same stack with a layer of HfO₂, less this stack's.", "check_against_measurements": "This method missed its check: for six elements, differences between mean shifts were 0.32 V off, where 0.25 was allowed and predicting no change gives 0.44. That supports a large change's direction, and not its size. The other quantities are unchecked. No measured shift was compared for Li. No measured shift was compared for Nb.", "limits": "There is no silicon channel, gate metal or fixed charge, and the layer was put at the interface by hand. The potentials have no explicit long-range electrostatics. PET-MAD's energies favour large dipoles more than r²SCAN's do, so it probably exaggerates differences between layers. The slab's free faces can set its gap. The melt's height is fixed by an assumed volume for each oxide, which the added thickness mostly repeats.", "note": "This is one small glass. Its step scatters from glass to glass by 0.6 to 1.2 V, depending on the layer, so only the mean of many is a prediction. A state's shares are as the DFT code divides it among the atoms, and another division would give other shares.", "zero_of_the_shifts": "The blank only adds HfO₂ to HfO₂, which should shift nothing, yet its vacuum step lies 0.26 ± 0.05 V from that of the stack with no layer, for an unknown cause. So the zero of these shifts is unsure by about that much, and those from the blank were mostly more negative than the measured ones.", "threshold_shift_of_all_cells_V": {"mean": -0.38, "standard_error": 0.066, "cells": 128, "mean_from_the_stack_with_no_layer": -0.116}, "r2SCAN": {"vacuum_step_hafnia_less_silica_eV": -1.308, "slab_gap_eV": 3.491, "highest_filled_state_shares": {"O": 0.95, "Si": 0.0, "Hf": 0.05, "Li": 0.0, "Nb": 0.0}, "lowest_empty_state_shares": {"O": 0.31, "Si": 0.0, "Hf": 0.05, "Li": 0.0, "Nb": 0.64}, "threshold_shift_V": 0.56, "largest_force_left_eV_per_angstrom": 0.117, "dopants": {"Li": {"effective_coordination_number": 3.87, "oxygen_bond_angstrom": 2.072, "share_of_its_oxygens_on_Si": 0.0, "share_of_its_oxygens_on_Hf": 0.75}, "Nb": {"effective_coordination_number": 4.89, "oxygen_bond_angstrom": 1.948, "share_of_its_oxygens_on_Si": 0.0, "share_of_its_oxygens_on_Hf": 0.7}}, "Si_O_Si_bridges": 48, "oxygens_on_one_Si": 0, "O_O_bonds": 0}, "structure_from_the_learned_potentials": {"cell_angstrom": [10.5, 10.5, 29.0], "elements": "O Si Si O Si Si O O O O O O O O Si Si O Si O O Si O Si O O O O O O O O O Si Si Si Si O Si O O O O O O O O O Si Si Si O O Si O Si Si Si O O Si O Si O O O O O O O O Si O O O O Hf O Hf Hf O O Hf O O Hf O O O O O O O O O Hf O O O O Hf Hf O Hf Hf Hf O O Hf O Hf O O Hf Hf Hf O Hf O Hf Hf O Hf O O O O O O O O O O O O Hf O O Hf O O Hf Hf O O O O Li Nb O Nb O O Nb O O O Nb O Nb Nb O Li O O O O O O", "tags": "001111010100100111101010100001111000001110011111100001000101111000001001212112212111211222221112121212211222212222211212111111122121111222211212111111111111111111111111", "positions_angstrom": [[3.792, 8.636, 7.586], [7.759, 6.128, 5.853], [9.786, 1.107, 9.331], [5.458, 9.493, 12.171], [0.038, 8.701, 8.855], [2.077, 9.519, 10.983], [2.529, 9.743, 5.657], [4.028, 5.308, 9.784], [0.84, 8.974, 7.46], [9.674, 7.342, 8.914], [9.82, 1.981, 7.989], [0.315, 0.647, 5.969], [1.061, 8.646, 10.101], [5.934, 2.507, 5.563], [5.158, 8.145, 8.327], [5.814, 0.521, 11.751], [8.04, 3.451, 11.765], [3.184, 1.176, 9.012], [4.567, 1.528, 12.079], [5.305, 6.587, 7.945], [0.809, 1.421, 11.863], [7.894, 6.068, 7.464], [4.801, 5.34, 11.219], [7.062, 10.428, 5.517], [6.509, 3.064, 9.591], [6.581, 5.103, 5.405], [7.075, 1.338, 7.715], [5.059, 8.904, 5.28], [7.426, 7.683, 5.444], [5.07, 8.291, 9.914], [3.067, 8.529, 11.75], [6.095, 0.534, 10.16], [7.428, 4.14, 10.422], [0.003, 4.905, 5.992], [1.467, 10.311, 6.742], [2.9, 5.617, 5.786], [6.392, 8.9, 7.585], [5.436, 4.038, 5.87], [4.095, 4.097, 11.997], [4.737, 6.749, 12.051], [8.558, 1.45, 10.304], [0.161, 3.307, 5.839], [8.515, 2.015, 5.666], [6.375, 5.234, 10.925], [1.3, 10.396, 12.108], [0.588, 1.503, 10.236], [3.171, 2.502, 9.986], [8.413, 1.884, 11.866], [6.096, 1.617, 8.956], [7.073, 1.446, 6.096], [10.377, 5.223, 7.591], [4.625, 1.343, 8.294], [3.629, 8.592, 5.95], [8.639, 4.875, 9.618], [6.535, 8.962, 5.946], [9.963, 1.967, 6.368], [4.356, 5.309, 8.21], [2.014, 2.42, 12.307], [9.2, 5.596, 5.271], [3.475, 2.645, 11.593], [3.038, 10.429, 10.04], [4.636, 8.276, 11.472], [9.624, 10.029, 9.027], [1.372, 5.433, 5.318], [4.016, 4.548, 5.199], [2.956, 5.472, 7.411], [5.168, 4.098, 7.485], [2.117, 0.875, 7.815], [9.868, 1.681, 12.585], [3.246, 7.139, 5.378], [9.157, 5.873, 8.444], [7.187, 1.022, 12.503], [4.314, 7.458, 23.801], [0.728, 3.857, 20.201], [0.816, 10.272, 23.756], [6.009, 10.487, 19.606], [0.298, 7.738, 16.705], [0.816, 3.653, 22.266], [4.316, 8.904, 22.279], [0.881, 5.326, 15.285], [6.068, 5.068, 21.785], [2.479, 4.93, 19.59], [8.412, 5.317, 17.563], [6.03, 9.051, 18.131], [4.315, 3.652, 22.268], [1.281, 2.893, 16.019], [2.538, 8.707, 18.43], [6.068, 10.317, 21.795], [0.815, 5.018, 23.741], [7.814, 10.272, 23.756], [7.818, 5.019, 23.741], [2.566, 5.066, 21.785], [7.875, 4.157, 20.124], [5.785, 1.08, 17.647], [2.649, 10.388, 19.65], [7.813, 2.214, 23.797], [2.803, 5.873, 17.669], [7.813, 7.459, 23.8], [3.372, 5.781, 14.988], [6.065, 6.314, 23.371], [7.815, 7.998, 18.552], [4.314, 2.212, 23.799], [0.816, 8.906, 22.281], [6.986, 4.864, 16.246], [7.629, 1.908, 17.384], [2.566, 2.538, 21.984], [9.566, 7.791, 21.99], [7.816, 8.905, 22.28], [9.564, 10.318, 21.8], [5.993, 4.934, 19.695], [6.065, 7.791, 21.988], [2.565, 10.319, 21.797], [9.565, 6.313, 23.371], [9.564, 1.071, 23.38], [2.565, 6.314, 23.371], [9.662, 1.848, 17.937], [9.675, 5.012, 19.58], [0.816, 2.214, 23.796], [9.56, 0.326, 19.715], [6.065, 1.067, 23.378], [0.323, 5.025, 17.787], [0.682, 7.875, 18.784], [0.758, 9.265, 20.22], [4.39, 9.064, 20.107], [6.26, 5.866, 14.588], [6.145, 3.694, 18.01], [0.594, 0.075, 16.339], [9.565, 2.539, 21.986], [4.32, 10.27, 23.753], [7.556, 3.071, 15.821], [4.317, 5.018, 23.742], [4.156, 6.18, 19.764], [9.352, 6.991, 19.341], [0.974, 1.09, 19.408], [4.432, 7.651, 18.438], [9.566, 5.066, 21.784], [6.064, 2.539, 21.985], [7.814, 3.653, 22.267], [2.566, 7.792, 21.989], [4.298, 1.113, 19.774], [4.318, 2.488, 18.138], [2.565, 1.069, 23.379], [8.099, 0.231, 16.276], [0.816, 7.458, 23.8], [5.446, 6.294, 16.961], [9.561, 9.422, 18.269], [6.029, 9.679, 16.249], [4.759, 6.972, 15.318], [7.713, 1.203, 19.444], [1.046, 1.698, 17.379], [7.784, 9.271, 20.164], [2.383, 3.331, 18.202], [9.454, 9.468, 16.108], [4.019, 3.492, 16.292], [7.797, 7.283, 12.458], [4.024, 8.368, 16.364], [2.47, 4.556, 16.332], [6.47, 6.768, 19.244], [10.05, 5.987, 16.337], [7.691, 7.407, 14.152], [8.64, 5.787, 15.034], [2.542, 9.585, 16.647], [4.313, 3.703, 19.981], [6.066, 8.37, 14.626], [9.203, 8.771, 14.412], [8.199, 7.967, 16.581], [2.84, 0.834, 17.655], [1.155, 6.392, 19.93]]}, "structure_after_r2SCAN": {"cell_angstrom": [10.5, 10.5, 29.0], "elements": "O Si Si O Si Si O O O O O O O O Si Si O Si O O Si O Si O O O O O O O O O Si Si Si Si O Si O O O O O O O O O Si Si Si O O Si O Si Si Si O O Si O Si O O O O O O O O Si O O O O Hf O Hf Hf O O Hf O O Hf O O O O O O O O O Hf O O O O Hf Hf O Hf Hf Hf O O Hf O Hf O O Hf Hf Hf O Hf O Hf Hf O Hf O O O O O O O O O O O O Hf O O Hf O O Hf Hf O O O O Li Nb O Nb O O Nb O O O Nb O Nb Nb O Li O O O O O O", "tags": "001111010100100111101010100001111000001110011111100001000101111000001001212112212111211222221112121212211222212222211212111111122121111222211212111111111111111111111111", "positions_angstrom": [[3.792, 8.636, 7.586], [7.759, 6.128, 5.853], [9.787, 1.097, 9.328], [5.455, 9.468, 12.192], [0.034, 8.693, 8.85], [2.095, 9.473, 10.966], [2.529, 9.743, 5.657], [4.024, 5.342, 9.789], [0.84, 8.974, 7.46], [9.663, 7.344, 8.9], [9.82, 1.981, 7.989], [0.315, 0.647, 5.969], [1.073, 8.619, 10.081], [5.934, 2.507, 5.563], [5.158, 8.145, 8.327], [5.824, 0.494, 11.738], [8.056, 3.43, 11.762], [3.186, 1.148, 9.009], [4.567, 1.481, 12.065], [5.305, 6.587, 7.945], [0.83, 1.379, 11.847], [7.894, 6.068, 7.464], [4.825, 5.304, 11.202], [7.062, 10.428, 5.517], [6.498, 3.031, 9.617], [6.581, 5.103, 5.405], [7.075, 1.338, 7.715], [5.059, 8.904, 5.28], [7.426, 7.683, 5.444], [5.094, 8.261, 9.92], [3.082, 8.454, 11.716], [6.099, 0.489, 10.148], [7.45, 4.112, 10.411], [0.003, 4.905, 5.992], [1.467, 10.311, 6.742], [2.9, 5.617, 5.786], [6.392, 8.9, 7.585], [5.436, 4.038, 5.87], [4.13, 4.049, 11.954], [4.839, 6.727, 12.094], [8.566, 1.445, 10.304], [0.161, 3.307, 5.839], [8.515, 2.015, 5.666], [6.387, 5.212, 10.884], [1.34, 10.357, 12.098], [0.604, 1.452, 10.224], [3.172, 2.474, 9.976], [8.431, 1.862, 11.875], [6.098, 1.595, 8.96], [7.073, 1.446, 6.096], [10.377, 5.223, 7.591], [4.625, 1.343, 8.294], [3.629, 8.592, 5.95], [8.647, 4.82, 9.576], [6.535, 8.962, 5.946], [9.963, 1.967, 6.368], [4.356, 5.309, 8.21], [2.028, 2.384, 12.285], [9.2, 5.596, 5.271], [3.484, 2.605, 11.577], [3.061, 10.389, 10.029], [4.659, 8.253, 11.467], [9.624, 10.021, 9.022], [1.372, 5.433, 5.318], [4.016, 4.548, 5.199], [2.956, 5.472, 7.411], [5.168, 4.098, 7.485], [2.117, 0.875, 7.815], [9.891, 1.629, 12.569], [3.246, 7.139, 5.378], [9.157, 5.873, 8.444], [7.194, 0.989, 12.484], [5.154, 6.985, 23.128], [1.562, 3.362, 19.53], [1.656, 9.799, 23.083], [6.824, 10.016, 18.931], [1.16, 7.275, 16.046], [1.656, 3.179, 21.593], [5.156, 8.431, 21.606], [1.617, 4.897, 14.63], [6.908, 4.594, 21.112], [3.318, 4.474, 18.957], [9.279, 4.616, 16.829], [6.864, 8.572, 17.449], [5.155, 3.178, 21.596], [2.07, 2.439, 15.378], [3.383, 8.243, 17.754], [6.908, 9.844, 21.122], [1.655, 4.544, 23.068], [8.653, 9.798, 23.083], [8.658, 4.545, 23.068], [3.406, 4.593, 21.112], [8.717, 3.66, 19.459], [6.598, 0.607, 16.97], [3.481, 9.91, 18.975], [8.653, 1.741, 23.124], [3.603, 5.481, 17.094], [8.653, 6.985, 23.127], [4.114, 5.346, 14.474], [6.905, 5.84, 22.698], [8.643, 7.55, 17.878], [5.154, 1.739, 23.126], [1.656, 8.432, 21.609], [7.757, 4.346, 15.541], [8.445, 1.405, 16.673], [3.406, 2.064, 21.311], [10.406, 7.318, 21.317], [8.655, 8.432, 21.607], [10.404, 9.844, 21.127], [6.838, 4.445, 19.026], [6.905, 7.318, 21.316], [3.405, 9.845, 21.124], [10.405, 5.839, 22.698], [10.404, 0.597, 22.708], [3.405, 5.84, 22.698], [10.481, 1.39, 17.259], [10.522, 4.496, 18.896], [1.655, 1.741, 23.123], [10.386, -0.17, 19.043], [6.905, 0.593, 22.705], [1.209, 4.556, 17.082], [1.543, 7.364, 18.113], [1.591, 8.766, 19.541], [5.231, 8.584, 19.437], [7.0, 5.398, 13.9], [6.948, 3.228, 17.327], [1.426, -0.395, 15.675], [10.404, 2.066, 21.313], [5.159, 9.797, 23.08], [8.194, 2.519, 15.08], [5.156, 4.544, 23.069], [5.025, 5.704, 19.12], [10.179, 6.451, 18.534], [1.794, 0.598, 18.748], [5.264, 7.146, 17.758], [10.406, 4.593, 21.111], [6.904, 2.065, 21.312], [8.654, 3.18, 21.594], [3.406, 7.319, 21.316], [5.121, 0.634, 19.1], [5.134, 2.034, 17.453], [3.405, 0.595, 22.706], [8.951, -0.324, 15.659], [1.655, 6.985, 23.127], [6.247, 5.832, 16.262], [10.406, 8.924, 17.597], [6.73, 9.238, 15.596], [5.542, 6.529, 14.611], [8.536, 0.702, 18.744], [1.868, 1.246, 16.735], [8.636, 8.794, 19.497], [3.186, 2.865, 17.584], [10.356, 8.951, 15.448], [4.753, 3.076, 15.666], [8.53, 6.826, 11.809], [4.878, 7.937, 15.675], [3.182, 4.14, 15.758], [7.343, 6.256, 18.527], [10.781, 5.536, 15.692], [8.506, 6.917, 13.511], [9.397, 5.246, 14.353], [3.38, 9.134, 15.959], [5.149, 3.226, 19.315], [6.952, 7.92, 14.011], [10.067, 8.226, 13.765], [9.128, 7.34, 15.927], [3.661, 0.379, 16.984], [1.937, 5.891, 19.31]]}, "run_times": ["melt and quench of 2 cells with the learned potential PET-MAD, 64 runs (168 atoms): 2,368 to 6,025 s each on 4 vCPUs (AMD EPYC, Intel Xeon).", "r²SCAN relaxation, 128 runs (168 atoms): 86 to 1,017 s each on 16 vCPUs (AMD EPYC, Intel Xeon).", "HSE06 single point, 4 runs (168 atoms): 381 to 480 s each on 16 vCPUs (AMD EPYC)."]}